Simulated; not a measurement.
{"material": "Tl(0001) on Al₂O₃(11−20) (corundum structure)", "family": "metal films on oxides and halides", "design": {"metal": "Tl(0001)", "substrate": "Al2O3(11-20)"}, "interface": "Tl(0001) on Al₂O₃(11−20) (corundum structure)", "metal_structure": "hcp", "model": "A clean film on a clean face, at 0 K. It is strained to a common cell with at least six of its atoms to a layer, and never to a smaller one or a multiple of that, even where the two lattices match, so it usually meets the face at many different sites. The work of adhesion is the work to part them, or twice the metal's surface energy if that is less. The contact angle follows from it by the Young–Dupré equation.", "method": "r²SCAN+rVV10 with PAW at 450 eV, in the DFT code. The learned potential PET-MAD searched for the face's reconstruction and the film's placing, and DFT relaxed the lowest that it found, with the ceramic's lower half held and the film's outer layers rigid. There is no dipole correction. Each material's crystal and surface energy, and an insulator's band edges, were calculated once beforehand, and aren't among this design's timed runs.", "check_against_measurements": {"summary": "The work of adhesion was compared with published wetting, mostly read at second hand (Harding 1970, Ogino 1973, Li 1992, Gladkikh 2015, and others). Nearly all is of liquid drops, whose works were divided by 0.78, the median ratio of the liquids' measured tensions to the calculated surface energies. On 46 pairs, changes were 0.73 J/m² off, against 0.84 for predicting none, but changes of substrate alone were no better than predicting none, and Fe, Co and Ni on silica came out about 1 J/m² too low. So the least change is supported only for a change of metal. A single contact angle, fitted to all pairs, does better, at 0.60. Pairs that reacted in the laboratory were left out, though some are allowed here, such as Ti on MgO. The angle was not scored, and the height and the barrier are unchecked. Three pairs that were found later, on Y₂O₃ and BaTiO₃, were missed by 0.4 to 0.6 J/m², and leave those figures nearly as they are. Only 16 of the listed crystals were compared, so the rest are unchecked, as are films of Sb, Bi and compounds.", "properties": {"work of adhesion": {"bar": "missed, with an error in a change of 0.73 J/m² where at most 0.45 was allowed, and 73% of signs right where 80% were needed", "least_change_taken_as_resolved": "0.8 J/m²"}}, "failed": {"a work of adhesion's change between two substrates": "an error in a change of 0.68 J/m², against a bar of 0.45 and 0.60 for predicting no change"}}, "work_of_adhesion_J_per_m2": 0.48, "work_to_part_J_per_m2": 0.48, "work_to_part_before_sides_relax_J_per_m2": 0.53, "work_to_part_by_PET_MAD_J_per_m2": 0.32, "given_back_as_sides_relax_J_per_m2": {"film": 0.02, "ceramic": 0.03}, "contact_angle_degrees": 89, "metal_surface_energy_J_per_m2": 0.47, "ceramic_surface_energy_mean_of_both_faces_J_per_m2": 2.51, "first_layer_above_highest_ceramic_atom_angstrom": 2.43, "first_layer_to_nearest_ceramic_atom": {"Tl–O": {"least_angstrom": 2.71, "mean_angstrom": 2.96, "film_atoms": 10, "film_atoms_near_the_least": 9, "near_means_within_angstrom": 0.35}, "Tl–Al": {"least_angstrom": 3.4, "mean_angstrom": 3.67, "film_atoms": 10, "film_atoms_near_the_least": 7, "near_means_within_angstrom": 0.35}}, "in_the_top_angstrom_of_a_cell_of_the_bare_face": "3 O and 4 Al", "area_angstrom2": 106.8, "film_principal_strains": [0.0144, -0.0017], "angle_as_laid_between_film_shortest_in_plane_bond_and_face_shortest_repeat_degrees": 23.4, "k_mesh": [4, 2, 1], "electron_barrier_with_HSE06_edges_eV": 2.53, "ceramic_HSE06_gap_on_its_mesh_eV": 8.16, "barrier_range_over_the_middle_atoms_eV": 0.35, "barrier_definition": "The bulk's HSE06 conduction edge, lined up on the electrostatic potential at the slab's middle atoms, less the slab's r²SCAN+rVV10 Fermi level. The range is the span of those atoms' line-ups. That span is between single sites of a thin, relaxed slab, and isn't the mean's error. In 173 test designs the innermost atoms alone moved the mean by at most about 0.25 eV.", "bulk_HSE06_and_r2SCAN_edges_seconds_on_16_CPUs": 27, "structure_relaxed_by_PET_MAD": {"cell_angstrom": [[-6.986, 0.0, 0.0], [-1.562, -15.282, 0.0], [0.0, 0.0, 31.05]], "elements": ["O", "O", "O", "O", "O", "O", "O", "O", "O", "Al", "Al", "Al", "Al", "Al", "Al", "Al", "Al", "Al", "Al", "Al", "Al", "O", "O", "O", "O", "O", "O", "O", "O", "O", "O", "O", "O", "O", "O", "O", "O", "O", "O", "Al", "Al", "Al", "Al", "Al", "Al", "Al", "Al", "Al", "Al", "Al", "Al", "O", "O", "O", "O", "O", "O", "O", "O", "O", "O", "O", "O", "O", "O", "O", "O", "O", "O", "Al", "Al", "Al", "Al", "Al", "Al", "Al", "Al", "Al", "Al", "Al", "Al", "O", "O", "O", "O", "O", "O", "O", "O", "O", "O", "O", "O", "O", "O", "O", "O", "O", "O", "Al", "Al", "Al", "Al", "Al", "Al", "Al", "Al", "Al", "Al", "Al", "Al", "O", "O", "O", "O", "O", "O", "O", "O", "O", "Tl", "Tl", "Tl", "Tl", "Tl", "Tl", "Tl", "Tl", "Tl", "Tl", "Tl", "Tl", "Tl", "Tl", "Tl", "Tl", "Tl", "Tl", "Tl", "Tl", "Tl", "Tl", "Tl", "Tl", "Tl", "Tl", "Tl", "Tl", "Tl", "Tl", "Tl", "Tl", "Tl", "Tl", "Tl", "Tl", "Tl", "Tl", "Tl", "Tl"], "positions_angstrom": [[-2.789, -10.191, 5.5], [-2.269, -5.097, 5.5], [-1.748, -0.003, 5.5], [-5.044, -8.379, 5.752], [-4.524, -3.286, 5.752], [-5.565, -13.473, 5.752], [-6.997, -6.903, 5.753], [-6.476, -1.809, 5.753], [-7.517, -11.997, 5.753], [-3.434, -8.861, 6.387], [-2.913, -3.767, 6.387], [-3.954, -13.955, 6.387], [-1.623, -6.426, 6.388], [-1.103, -1.332, 6.388], [-2.144, -11.52, 6.388], [-5.259, -6.702, 6.476], [-4.738, -1.608, 6.476], [-5.78, -11.796, 6.476], [-6.782, -8.582, 6.475], [-6.262, -3.488, 6.475], [-7.303, -13.676, 6.475], [-1.558, -8.411, 7.044], [-1.038, -3.317, 7.044], [-2.079, -13.505, 7.044], [-3.499, -6.872, 7.046], [-2.978, -1.778, 7.046], [-4.019, -11.966, 7.046], [-6.281, -10.188, 7.277], [-5.76, -5.094, 7.277], [-5.24, -0.0, 7.277], [-6.021, -7.641, 7.971], [-5.5, -2.548, 7.971], [-6.542, -12.735, 7.971], [-1.271, -5.855, 8.097], [-0.75, -0.761, 8.097], [-1.791, -10.949, 8.097], [-3.785, -9.427, 8.097], [-3.264, -4.333, 8.097], [-4.306, -14.521, 8.097], [-6.594, -6.115, 8.82], [-6.073, -1.021, 8.82], [-7.115, -11.209, 8.82], [-5.447, -9.167, 8.821], [-4.927, -4.073, 8.821], [-5.968, -14.261, 8.821], [-1.98, -9.124, 8.76], [-1.46, -4.03, 8.76], [-2.501, -14.218, 8.76], [-3.076, -6.158, 8.76], [-2.555, -1.064, 8.76], [-3.596, -11.252, 8.76], [-7.271, -9.407, 9.521], [-6.75, -4.314, 9.521], [-7.792, -14.501, 9.521], [-4.77, -5.874, 9.521], [-4.249, -0.78, 9.521], [-5.29, -10.968, 9.521], [-2.527, -7.641, 9.713], [-2.007, -2.547, 9.713], [-3.048, -12.735, 9.713], [-2.788, -10.189, 10.302], [-2.27, -5.094, 10.301], [-1.748, -0.001, 10.302], [-5.036, -8.43, 10.504], [-4.515, -3.335, 10.506], [-5.556, -13.523, 10.506], [-7.005, -6.852, 10.504], [-6.485, -1.76, 10.506], [-7.525, -11.947, 10.506], [-3.335, -8.7, 11.21], [-2.817, -3.608, 11.212], [-3.855, -13.793, 11.211], [-1.722, -6.583, 11.208], [-1.202, -1.49, 11.21], [-2.24, -11.676, 11.211], [-5.185, -6.611, 11.15], [-4.664, -1.518, 11.152], [-5.706, -11.705, 11.152], [-6.856, -8.67, 11.151], [-6.335, -3.577, 11.153], [-7.377, -13.764, 11.152], [-1.531, -8.405, 11.9], [-1.013, -3.311, 11.902], [-2.051, -13.498, 11.903], [-3.526, -6.88, 11.9], [-3.004, -1.786, 11.904], [-4.043, -11.972, 11.903], [-6.279, -10.188, 12.048], [-5.759, -5.092, 12.048], [-5.239, -0.0, 12.046], [-6.023, -7.642, 12.761], [-5.503, -2.549, 12.768], [-6.54, -12.735, 12.769], [-1.311, -5.876, 12.959], [-0.789, -0.782, 12.968], [-1.827, -10.969, 12.971], [-3.744, -9.405, 12.968], [-3.229, -4.315, 12.974], [-4.266, -14.5, 12.968], [-6.528, -6.043, 13.51], [-6.002, -0.95, 13.52], [-7.042, -11.137, 13.529], [-5.513, -9.236, 13.518], [-4.998, -4.141, 13.542], [-6.036, -14.331, 13.523], [-1.903, -8.985, 13.593], [-1.39, -3.906, 13.588], [-2.426, -14.094, 13.592], [-3.155, -6.295, 13.59], [-2.63, -1.192, 13.592], [-3.67, -11.378, 13.588], [-7.274, -9.46, 14.268], [-6.767, -4.382, 14.274], [-7.8, -14.566, 14.273], [-4.772, -5.825, 14.264], [-4.241, -0.717, 14.27], [-5.281, -10.905, 14.27], [-2.524, -7.637, 14.518], [-2.002, -2.547, 14.515], [-3.05, -12.736, 14.514], [-12.03, -18.304, 16.935], [-8.575, -18.287, 17.15], [-6.753, -21.362, 17.234], [-10.235, -21.424, 17.233], [-8.604, -24.446, 17.251], [-6.94, -27.491, 17.159], [-12.102, -24.425, 17.196], [-10.457, -27.514, 17.01], [-7.018, -15.237, 17.25], [-10.499, -15.273, 17.312], [-12.33, -16.411, 20.028], [-8.827, -16.352, 20.1], [-7.049, -19.419, 20.051], [-10.556, -19.386, 19.991], [-8.68, -22.461, 20.107], [-6.91, -25.552, 20.068], [-12.162, -22.495, 20.06], [-10.408, -25.534, 20.049], [-8.674, -28.577, 20.077], [-12.15, -28.569, 20.027], [-12.197, -18.362, 22.791], [-8.704, -18.362, 22.791], [-6.92, -21.418, 22.791], [-10.413, -21.418, 22.791], [-8.63, -24.474, 22.791], [-6.846, -27.531, 22.791], [-12.123, -24.474, 22.791], [-10.339, -27.531, 22.791], [-6.994, -15.305, 22.791], [-10.487, -15.305, 22.791], [-12.221, -16.324, 25.55], [-8.728, -16.324, 25.55], [-6.945, -19.38, 25.55], [-10.438, -19.38, 25.55], [-8.654, -22.437, 25.55], [-6.871, -25.493, 25.55], [-12.147, -22.437, 25.55], [-10.364, -25.493, 25.55], [-8.581, -28.549, 25.55], [-12.074, -28.549, 25.55]]}, "structure_relaxed_by_DFT": {"cell_angstrom": [[-6.986, 0.0, 0.0], [-1.562, -15.282, 0.0], [0.0, 0.0, 31.05]], "elements": ["O", "O", "O", "O", "O", "O", "O", "O", "O", "Al", "Al", "Al", "Al", "Al", "Al", "Al", "Al", "Al", "Al", "Al", "Al", "O", "O", "O", "O", "O", "O", "O", "O", "O", "O", "O", "O", "O", "O", "O", "O", "O", "O", "Al", "Al", "Al", "Al", "Al", "Al", "Al", "Al", "Al", "Al", "Al", "Al", "O", "O", "O", "O", "O", "O", "O", "O", "O", "O", "O", "O", "O", "O", "O", "O", "O", "O", "Al", "Al", "Al", "Al", "Al", "Al", "Al", "Al", "Al", "Al", "Al", "Al", "O", "O", "O", "O", "O", "O", "O", "O", "O", "O", "O", "O", "O", "O", "O", "O", "O", "O", "Al", "Al", "Al", "Al", "Al", "Al", "Al", "Al", "Al", "Al", "Al", "Al", "O", "O", "O", "O", "O", "O", "O", "O", "O", "Tl", "Tl", "Tl", "Tl", "Tl", "Tl", "Tl", "Tl", "Tl", "Tl", "Tl", "Tl", "Tl", "Tl", "Tl", "Tl", "Tl", "Tl", "Tl", "Tl", "Tl", "Tl", "Tl", "Tl", "Tl", "Tl", "Tl", "Tl", "Tl", "Tl", "Tl", "Tl", "Tl", "Tl", "Tl", "Tl", "Tl", "Tl", "Tl", "Tl"], "positions_angstrom": [[-2.789, -10.191, 5.5], [-2.269, -5.097, 5.5], [-1.748, -0.003, 5.5], [-5.044, -8.379, 5.752], [-4.524, -3.286, 5.752], [-5.565, -13.473, 5.752], [-6.997, -6.903, 5.753], [-6.476, -1.809, 5.753], [-7.517, -11.997, 5.753], [-3.434, -8.861, 6.387], [-2.913, -3.767, 6.387], [-3.954, -13.955, 6.387], [-1.623, -6.426, 6.388], [-1.103, -1.332, 6.388], [-2.144, -11.52, 6.388], [-5.259, -6.702, 6.476], [-4.738, -1.608, 6.476], [-5.78, -11.796, 6.476], [-6.782, -8.582, 6.475], [-6.262, -3.488, 6.475], [-7.303, -13.676, 6.475], [-1.558, -8.411, 7.044], [-1.038, -3.317, 7.044], [-2.079, -13.505, 7.044], [-3.499, -6.872, 7.046], [-2.978, -1.778, 7.046], [-4.019, -11.966, 7.046], [-6.281, -10.188, 7.277], [-5.76, -5.094, 7.277], [-5.24, -0.0, 7.277], [-6.021, -7.641, 7.971], [-5.5, -2.548, 7.971], [-6.542, -12.735, 7.971], [-1.271, -5.855, 8.097], [-0.75, -0.761, 8.097], [-1.791, -10.949, 8.097], [-3.785, -9.427, 8.097], [-3.264, -4.333, 8.097], [-4.306, -14.521, 8.097], [-6.594, -6.115, 8.82], [-6.073, -1.021, 8.82], [-7.115, -11.209, 8.82], [-5.447, -9.167, 8.821], [-4.927, -4.073, 8.821], [-5.968, -14.261, 8.821], [-1.98, -9.124, 8.76], [-1.46, -4.03, 8.76], [-2.501, -14.218, 8.76], [-3.076, -6.158, 8.76], [-2.555, -1.064, 8.76], [-3.596, -11.252, 8.76], [-7.271, -9.407, 9.521], [-6.75, -4.314, 9.521], [-7.792, -14.501, 9.521], [-4.77, -5.874, 9.521], [-4.249, -0.78, 9.521], [-5.29, -10.968, 9.521], [-2.527, -7.641, 9.713], [-2.007, -2.547, 9.713], [-3.048, -12.735, 9.713], [-2.787, -10.188, 10.276], [-2.27, -5.094, 10.277], [-1.746, -0.001, 10.278], [-5.03, -8.427, 10.474], [-4.508, -3.333, 10.479], [-5.55, -13.52, 10.477], [-7.01, -6.856, 10.474], [-6.488, -1.763, 10.478], [-7.531, -11.95, 10.476], [-3.337, -8.702, 11.212], [-2.819, -3.612, 11.223], [-3.855, -13.797, 11.216], [-1.718, -6.58, 11.212], [-1.196, -1.49, 11.215], [-2.237, -11.674, 11.216], [-5.19, -6.609, 11.164], [-4.67, -1.52, 11.168], [-5.712, -11.708, 11.165], [-6.848, -8.668, 11.164], [-6.32, -3.581, 11.179], [-7.37, -13.765, 11.167], [-1.533, -8.407, 11.874], [-1.014, -3.314, 11.879], [-2.053, -13.496, 11.882], [-3.522, -6.88, 11.875], [-3.0, -1.786, 11.885], [-4.041, -11.969, 11.876], [-6.282, -10.189, 12.022], [-5.752, -5.094, 12.032], [-5.237, 0.0, 12.024], [-6.023, -7.645, 12.697], [-5.504, -2.55, 12.712], [-6.54, -12.735, 12.704], [-1.298, -5.871, 12.913], [-0.776, -0.768, 12.925], [-1.819, -10.955, 12.932], [-3.754, -9.416, 12.924], [-3.231, -4.332, 12.95], [-4.274, -14.506, 12.928], [-6.522, -6.046, 13.505], [-6.0, -0.962, 13.536], [-7.044, -11.149, 13.537], [-5.514, -9.228, 13.527], [-4.992, -4.11, 13.619], [-6.036, -14.321, 13.536], [-1.898, -8.995, 13.574], [-1.388, -3.918, 13.573], [-2.424, -14.097, 13.585], [-3.161, -6.279, 13.573], [-2.621, -1.176, 13.583], [-3.672, -11.366, 13.571], [-7.266, -9.448, 14.226], [-6.768, -4.378, 14.239], [-7.789, -14.547, 14.232], [-4.784, -5.853, 14.228], [-4.244, -0.729, 14.231], [-5.291, -10.92, 14.222], [-2.524, -7.636, 14.463], [-1.98, -2.54, 14.465], [-3.053, -12.727, 14.465], [-12.214, -18.337, 16.566], [-8.758, -18.3, 16.886], [-6.888, -21.435, 17.026], [-10.374, -21.452, 16.881], [-8.669, -24.438, 17.057], [-6.853, -27.567, 16.874], [-12.148, -24.423, 16.818], [-10.374, -27.521, 16.828], [-7.042, -15.288, 17.074], [-10.526, -15.312, 16.943], [-12.194, -16.411, 19.587], [-8.757, -16.334, 19.692], [-6.956, -19.332, 19.607], [-10.517, -19.398, 19.556], [-8.666, -22.395, 19.705], [-6.868, -25.524, 19.617], [-12.13, -22.505, 19.619], [-10.427, -25.538, 19.643], [-8.57, -28.515, 19.675], [-12.075, -28.604, 19.599], [-12.215, -18.356, 22.241], [-8.722, -18.356, 22.241], [-6.939, -21.412, 22.241], [-10.432, -21.412, 22.241], [-8.648, -24.468, 22.241], [-6.865, -27.525, 22.241], [-12.141, -24.468, 22.241], [-10.358, -27.525, 22.241], [-7.012, -15.299, 22.241], [-10.505, -15.299, 22.241], [-12.24, -16.318, 24.999], [-8.747, -16.318, 24.999], [-6.963, -19.374, 24.999], [-10.456, -19.374, 24.999], [-8.673, -22.431, 24.999], [-6.889, -25.487, 24.999], [-12.166, -22.431, 24.999], [-10.382, -25.487, 24.999], [-8.599, -28.544, 24.999], [-12.092, -28.544, 24.999]]}, "run_times": ["search of a film's placings with PET-MAD (160 atoms): 127 s on 16 vCPUs (AMD EPYC).", "r²SCAN+rVV10 relaxation of a slab, 5 runs (40 to 160 atoms): 71 to 889 s each on 16 vCPUs (AMD EPYC, Intel Xeon).", "r²SCAN+rVV10 levels of a slab (160 atoms): 98 s on 16 vCPUs (AMD EPYC)."]}